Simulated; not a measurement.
{"material": "A free film of polar orthorhombic (Pmn2₁) HfO2 with (101) faces, 6 layers of cations thick, in a 1×2 cell, at its crystal's own lattice, with 1 × (O²⁻ added on the polarisation's positive face and O²⁻ taken off on its negative one) in the cell", "series": [], "method": "Plane-wave PAW DFT in VASP 6.6.1, with static nuclei and a 600 eV cutoff, on a neutral periodic film of Hf24O48 with 14 Å of vacuum and a dipole correction. It was cut from the crystal's r²SCAN+rVV10 structure (indexed on a cell of 3.406, 5.131 and 3.787 Å at 90.0°, 90.0° and 90.0°), with a face of 5.093 × 10.263 Å at 90.0°. Energies are on a 2×1 k-mesh that is shifted off Γ. Levels are on a 2×1 one with Γ, which can miss a band's edge, and so are HSE06's energies, as differences from r²SCAN+rVV10's. One-shot HSE06 is HSE06's energy and levels on r²SCAN+rVV10's orbitals, without self-consistency. There is no vibrational energy, substrate or electrode. The learned potential PET-MAD, with an electrostatic term of ours, relaxed 738 arrangements of a face on 1 cut of the crystal, with the inside held, and then 48 whole films. With its steps, r²SCAN+rVV10 relaxed 5 structures, and this is the lowest that keeps the phase. The others ended +0.22, +0.22, +0.22 and -3.53 eV from it. No larger cell was searched, and no other phase unless the film fell into it. Its cations were cut only as they can be in the face's smallest cell. Every atom was free, with no symmetry. The other functionals' values are single points on that structure and on its crystal's. By our own marks, a film keeps its phase if at most a twentieth of its middle layers' bonds break, as few are new, and as vectors they lie within 0.35 Å of the crystal's on average. A bond that moves by over 1.2 Å counts as broken.", "known_errors": ["We have no measured energy for this sort of ending.", "The crystals' ionisation energies in HSE06, one-shot or self-consistent, against 9 from photoemission on oxides and GaN: 7% off on average (our mark is 10%), and 3 are too large in size; the changes between them are 71% off (mark 50%), and 24 of 27 go the right way. This missed our marks.", "A search with twice the effort, from another seed, found a lower form, by over 0.02 J/m², in 3 of 34 films with an ending or moved ions that keep their phase. The largest gain was 0.09 J/m², or 8% of their mean surface energy.", "The records give the forms so found, but a film with no such start may have missed as much.", "In PBEsol, Quantum ESPRESSO's energies for each area differ from VASP's by 1.1% on average, in 82 of our bare films.", "On average over the 348 of our bare HfO2 films that had both, one-shot HSE06 differs from self-consistent HSE06 by 0.3% in the energy for each area, +0.05 eV (+0.6%) in the ionisation energy and +0.13 eV (+2.5%) in the gap.", "Another code, our DFT code, with its own PAW files, puts the polar, antipolar and tetragonal crystals' r²SCAN+rVV10 energies over the monoclinic's within 2.1 meV per cation of VASP's, and within 3.5%."], "doubts": ["Some of these results are doubtful; see the notes after them."], "thickness_at_the_crystal's_density_nm": 1.52, "r²SCAN+rVV10_phase": "Of the 84 bonds that its middle has as cut, it has broken 3, and it has made 2 new. As vectors they lie 0.23 Å from the crystal's. The coordination there is 6.6. So it keeps its phase. It is only metastable, as another film that was found lies 3.53 eV a cell (147 meV per cation) lower in r²SCAN+rVV10, at the same lattice. Of the 84 bonds that that one's middle has as cut, it has broken 13, and it has made 8 new. As vectors they lie 0.67 Å from the crystal's. The coordination there is 6.7. So it has left its phase, as it was cut. Of the compound's crystals that we calculated, each turned and strained to fit, the nearest to its middle is monoclinic (P2₁/c), with the atoms a root-mean-square 0.23 Å off, and the next is non-polar orthorhombic (Pbcn), at 0.34 Å. That is no close fit.", "energies": {"about": "The film's energy over that of its crystal, for the area of its two faces, so it's their mean.", "excess_energy_J_per_m2": {"r²SCAN+rVV10": 2.196, "r²SCAN": 1.912, "PBEsol": 1.8, "LDA": 2.104, "one-shot HSE06": 1.743, "HSE06": 1.74, "spread_as_percent_of_the_main_value": 21}, "the_compound's_usual_phase": "monoclinic (P2₁/c)", "the_film's_energy_over_that_phase's_crystal_meV_per_cation": {"r²SCAN+rVV10": 707.0, "r²SCAN": 644.8, "PBEsol": 604.4, "LDA": 673.1, "one-shot HSE06": 610.2, "HSE06": 608.6}, "its_own_crystal's_part_of_that_meV_per_cation": {"r²SCAN+rVV10": 109.9, "r²SCAN": 125.0, "PBEsol": 115.1, "LDA": 101.0, "one-shot HSE06": 136.2, "HSE06": 135.6}, "energy_of_the_change_from_the_bare_film_eV": {"for": "each pair of charges", "r²SCAN+rVV10": 3.734, "r²SCAN": 3.965, "PBEsol": 3.414, "LDA": 3.24, "one-shot HSE06": 4.157, "HSE06": 4.151, "methods_agree_on_the_sign": "yes"}}, "r²SCAN+rVV10_stress": {"about": "The film's stress beyond its crystal's, as the mean of its two faces. It's positive where a face would shrink, and x is along the cell's first axis.", "excess_stress_N_per_m": {"xx": 0.55, "yy": 3.82, "xy": -0.31}}, "r²SCAN+rVV10_polarisation": {"the_crystal's_bound_charge_by_formal_charges": "1.33 e on each face of the cell (41 μC/cm²), positive on the top", "opposite_charge_of_the_moved_ions_e": 2, "cations'_mean_shift_against_the_anions_along_x_y_and_the_normal_A": {"in_the_crystal": [0.233, 0.0, 0.21], "in_the_film's_middle": [0.202, -0.022, 0.309]}, "about_that_shift": "The film's is only rough, and can be about 0.1 Å off. It's taken from the anions that are bonded to its middle cations, so it weighs them unevenly and takes in the next layers too."}, "levels_eV": {"the_top's_vacuum_over_the_bottom's": {"r²SCAN+rVV10": 0.55, "r²SCAN": 0.54, "PBEsol": 0.5, "LDA": 0.48, "HSE06": 0.64}, "about_the_edges": "Against the vacuum beside each face. The film's own edges are its last filled and first empty levels, wherever in the film they lie. The crystal's edges are those of the bulk, placed by the mean potential at the middle layers' cations, so they leave out surface states and confinement. The levels' k-mesh misses the crystal's lowest empty level, so its electron affinity and gap aren't given.", "the_film's_own_edges": {"r²SCAN+rVV10": {"top": {"ionisation_energy": 7.84, "electron_affinity": 4.2}, "bottom": {"ionisation_energy": 7.27, "electron_affinity": 3.63}, "gap": 3.64}, "one-shot HSE06": {"top": {"ionisation_energy": 8.6, "electron_affinity": 3.75}, "bottom": {"ionisation_energy": 8.03, "electron_affinity": 3.19}, "gap": 4.84}, "HSE06": {"top": {"ionisation_energy": 8.58, "electron_affinity": 3.96}, "bottom": {"ionisation_energy": 7.94, "electron_affinity": 3.32}, "gap": 4.62}}, "the_crystal's_edges": {"r²SCAN+rVV10": {"top": {"ionisation_energy": 8.8}, "bottom": {"ionisation_energy": 8.24}}, "one-shot HSE06": {"top": {"ionisation_energy": 9.56}, "bottom": {"ionisation_energy": 9.0}}, "HSE06": {"top": {"ionisation_energy": 9.65}, "bottom": {"ionisation_energy": 9.01}}}}, "r²SCAN+rVV10_structure": {"about": "Coordinations are Hoppe's effective ones, with their weighted bond lengths. An anion's charge is Bader's, with its hydrogens'. A face's anions are those down to 1.2 Å under its outer layer of cations.", "space_group_within_0.05_A": "P1", "its_cut_leaves_two_like_faces": false, "the_crystal": {"coordination": 6.7, "bond_A": 2.128, "bader_charge_e": 2.66, "anions": ["8 O on 3 cations at 2.09 Å, -1.31 e", "8 O on 4 cations at 2.19 Å, -1.34 e"]}, "layers_of_cations_from_the_top": {"coordination": [5.0, 6.6, 6.7, 6.6, 6.5, 4.9], "bond_A": [2.061, 2.126, 2.128, 2.143, 2.128, 2.037], "bader_charge_e": [2.58, 2.65, 2.65, 2.65, 2.65, 2.57]}, "spacings_between_them_A": [2.511, 2.536, 2.556, 2.636, 2.554], "their_changes_from_the_crystal's_percent": [-0.9, 0.1, 0.9, 4.1, 0.8], "each_face's_anions_and_any_foreign_ones_inside": {"top": ["4 O on 2 cations at 1.98 Å, -1.24 e", "2 O on 3 cations at 2.18 Å, -1.32 e"], "bottom": ["4 O on 2 cations at 1.95 Å, -1.22 e", "3 O on 3 cations at 2.12 Å, -1.34 e"]}, "cell_A": [[5.093, 0.0, 0.0], [0.0, 10.263, 0.0], [0.0, 0.0, 29.1]], "fractional_positions": {"O": "0.4389 0.7020 0.7602; 0.9835 0.1963 0.7539; 0.4811 0.9940 0.7478; 0.9693 0.5154 0.7468; 0.5139 0.3679 0.7442; 0.9562 0.7787 0.6837; 0.4584 0.7202 0.6762; 0.3888 0.2215 0.6746; 0.3275 0.4771 0.6720; 0.8966 0.2802 0.6705; 0.8296 0.0318 0.6700; 0.3329 0.9588 0.6612; 0.8076 0.5315 0.6598; 0.8656 0.7224 0.5938; 0.3657 0.7732 0.5924; 0.3586 0.2697 0.5880; 0.8585 0.2160 0.5863; 0.2705 0.5247 0.5820; 0.7696 0.9644 0.5772; 0.2697 0.0311 0.5760; 0.7640 0.4589 0.5750; 0.7968 0.7717 0.5070; 0.2928 0.7185 0.5066; 0.3072 0.2224 0.5023; 0.8080 0.2720 0.4996; 0.6982 0.5379 0.4933; 0.2051 0.9650 0.4924; 0.2049 0.4640 0.4892; 0.7044 0.0317 0.4793; 0.2680 0.7628 0.4207; 0.7686 0.7611 0.4172; 0.2574 0.2779 0.4168; 0.7321 0.4882 0.4138; 0.7599 0.2302 0.4084; 0.2145 0.0199 0.4056; 0.2003 0.5301 0.3990; 0.7267 0.9841 0.3515; 0.1805 0.2345 0.3355; 0.2972 0.7452 0.3337; 0.6110 0.4902 0.3298; 0.7990 0.7332 0.3292; 0.2279 0.9812 0.3139; 0.6701 0.2293 0.3137; 0.1032 0.4664 0.3039; 0.7331 0.9930 0.2547; 0.5879 0.7187 0.2489; 0.1765 0.2183 0.2450; 0.6266 0.4395 0.2398", "Hf": "0.1356 0.3541 0.7243; 0.6158 0.5600 0.7243; 0.2794 0.8421 0.7237; 0.6625 0.1464 0.7211; 0.1339 0.6344 0.6407; 0.6605 0.8655 0.6389; 0.1271 0.1219 0.6350; 0.6114 0.3709 0.6337; 0.5791 0.6290 0.5531; 0.0862 0.8629 0.5512; 0.0789 0.3636 0.5488; 0.5786 0.1264 0.5467; 0.5136 0.8568 0.4674; 0.5312 0.3703 0.4613; 0.0143 0.6218 0.4607; 0.0418 0.1330 0.4591; 0.5184 0.6392 0.3775; 0.4729 0.1384 0.3699; 0.9828 0.3851 0.3697; 0.0443 0.8588 0.3690; 0.5504 0.8627 0.2924; 0.9659 0.1120 0.2864; 0.3893 0.3427 0.2800; 0.7933 0.5744 0.2762"}}, "notes_on_the_results": {"doubts": ["By formal charges, the crystal's polarisation and any moved ions leave over 11 μC/cm² on each face. So its energy and stress include those of the field and the changed polarisation throughout it, and aren't its faces' own.", "Any faces with which it leaves its phase are passed over, so its faces needn't be those that it has at other thicknesses.", "Its polar shift is only rough, and can be off by up to 40% of the crystal's. It's taken from its middle cations' bonded anions alone, as the film is too thin or too rearranged for their whole cages.", "No barrier towards the lower film was calculated, so this one may only rest on a shoulder on the way there.", "The bare film leaves this phase, so the energy of the change from it includes that, and is only rough. "]}, "run_times": ["a search of the faces with the learned potential PET-MAD, 5 runs (36 to 72 atoms): 323 to 720 s each on 16 vCPUs (AMD EPYC, Intel Xeon).", "relaxations with the learned potential PET-MAD (72 atoms): 53 s on 8 vCPUs (Intel Xeon).", "a film's PBEsol single point in Quantum ESPRESSO (36 atoms): 376 s on 16 vCPUs (AMD EPYC).", "a crystal's PBEsol single point in Quantum ESPRESSO (12 atoms): 62 s on 8 vCPUs (Intel Xeon)."]}